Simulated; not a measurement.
{"material": "amorphous SiO₂/largely crystalline HfO₂ with an oxide layer of 75% Gd and 25% B", "family": "dipole layers between amorphous silica and largely crystalline hafnia", "design": {"dopant": "B", "codopant": "Gd", "share": 75}, "added_cations_1e14_per_cm2": {"B": 1.81, "Gd": 5.44}, "method": "Learned potentials made this structure. NEP89 quenched the two films, and PET-MAD relaxed them, and then, with every mass set to 25 u, melted the middle of the stack at 5000 K, held it at 3200 K for 4.5 ps, cooled it to 1400 K in 9 ps and then to 100 K, and relaxed it. r²SCAN in VASP at 420 eV (PAW, Γ point, dipole correction) then relaxed it for up to 12 steps, towards 0.12 eV/Å. Atoms tagged 0 stayed where the potentials put them, and those tagged 2 moved as one body. A threshold shift is the vacuum step of a blank, which is the same stack with a layer of HfO₂, less this stack's. The learned potential is poor for open 4f shells, so it melted Y in place of Gd, and only the DFT relaxation tells the two apart. There Gd is trivalent, with its 4f electrons held in the core, so their levels are left out of the gap. Our DFT code has no PAW file of Eu, Gd or Yb with 4f in the core, so VASP calculated these cells. The undoped ones are our DFT code's.", "check_against_measurements": "This method missed its check: for six elements, differences between mean shifts were 0.32 V off, where 0.25 was allowed and predicting no change gives 0.44. That supports a large change's direction, and not its size. The other quantities are unchecked. No measured shift was compared for B. Measured with Gd alone, in other stacks: about −0.35 V from a cap of unknown dose, though +0.11 V without the gate's silicon overlayer (Caraveo-Frescas et al., Applied Physics Letters, 2012).", "limits": "There is no silicon channel, gate metal or fixed charge, and the layer was put at the interface by hand. The potentials have no explicit long-range electrostatics. PET-MAD's energies favour large dipoles more than r²SCAN's do, so it probably exaggerates differences between layers. The slab's free faces can set its gap. The melt's height is fixed by an assumed volume for each oxide, which the added thickness mostly repeats.", "note": "This is one small glass. Its step scatters from glass to glass by 0.6 to 1.2 V, depending on the layer, so only the mean of many is a prediction. A state's shares are of its weight inside VASP's PAW spheres, and another division would give other shares.", "zero_of_the_shifts": "The blank only adds HfO₂ to HfO₂, which should shift nothing, yet its vacuum step lies 0.26 ± 0.05 V from that of the stack with no layer, for an unknown cause. So the zero of these shifts is unsure by about that much, and those from the blank were mostly more negative than the measured ones.", "threshold_shift_of_all_cells_V": {"mean": -0.361, "standard_error": 0.087, "cells": 128, "mean_from_the_stack_with_no_layer": -0.096}, "r2SCAN": {"vacuum_step_hafnia_less_silica_eV": -0.454, "slab_gap_eV": 4.504, "highest_filled_state_shares": {"O": 0.95, "Si": 0.0, "Hf": 0.05, "Gd": 0.0, "B": 0.0}, "lowest_empty_state_shares": {"O": 0.13, "Si": 0.0, "Hf": 0.84, "Gd": 0.02, "B": 0.0}, "threshold_shift_V": -1.545, "largest_force_left_eV_per_angstrom": 0.078, "dopants": {"B": {"effective_coordination_number": 3.41, "oxygen_bond_angstrom": 1.433, "share_of_its_oxygens_on_Si": 0.0, "share_of_its_oxygens_on_Hf": 1.0}, "Gd": {"effective_coordination_number": 5.35, "oxygen_bond_angstrom": 2.287, "share_of_its_oxygens_on_Si": 0.48, "share_of_its_oxygens_on_Hf": 0.57}}, "Si_O_Si_bridges": 43, "oxygens_on_one_Si": 10, "O_O_bonds": 0}, "HSE06_on_that_structure": {"slab_gap_eV": 5.533}, "structure_from_the_learned_potentials": {"cell_angstrom": [10.5, 10.5, 29.0], "elements": "O O O O Si O O Si O O O Si O O Si O O Si O O O O O O O O O O Si O Si O Si O O Si O Si O O O O Si O Si O O Si O O Si Si Si O O Si O O O O O Si Si O Si Si O Si Si Si O O O O O O O O O O O Hf Hf O Hf Hf O O O O O O O O O O O O O Hf O Hf O Hf O O O Hf O O O O Hf O O O O O Hf O Hf O Hf Hf Hf Hf Hf Hf Hf Hf O O O Hf Hf O O Hf O O O Hf O Hf O Gd O O B O Gd Gd B O O O Gd Gd O O O O Gd O", "tags": "10111101010011110011001101001001100010001001010101010111000000010100100111211111222121211122212122222212121112221111221211211111212212222222111211111111111111111111", "positions_angstrom": [[1.199, 1.957, 9.933], [8.316, 8.392, 5.483], [4.902, 3.746, 11.806], [1.875, 0.363, 11.964], [4.081, 2.351, 11.97], [8.424, 6.54, 12.764], [6.318, 6.711, 5.304], [1.733, 8.819, 16.094], [1.421, 1.264, 5.558], [6.204, 0.064, 10.41], [6.534, 1.057, 5.983], [5.37, 5.598, 5.996], [3.845, 9.603, 10.071], [4.52, 4.924, 9.438], [7.734, 10.469, 10.814], [5.823, 3.074, 15.741], [9.181, 1.003, 5.624], [1.27, 0.757, 8.855], [8.478, 1.372, 10.584], [8.301, 3.913, 11.886], [0.269, 9.429, 5.759], [5.67, 9.144, 5.791], [7.832, 10.186, 12.376], [3.438, 7.223, 9.492], [2.613, 5.385, 7.599], [6.677, 3.274, 9.986], [7.86, 4.992, 8.16], [8.038, 2.604, 7.341], [5.617, 4.433, 10.517], [3.978, 0.631, 5.759], [2.709, 4.539, 6.215], [9.092, 5.954, 10.3], [3.681, 8.184, 10.798], [3.137, 3.019, 6.512], [5.168, 0.045, 8.056], [8.206, 8.943, 8.383], [1.016, 9.886, 9.77], [0.126, 0.5, 6.142], [1.202, 4.577, 5.622], [2.591, 0.856, 7.928], [2.474, 2.892, 12.051], [9.595, 8.329, 7.804], [6.825, 8.054, 6.065], [6.556, 5.68, 11.075], [2.78, 1.459, 6.427], [4.214, 1.601, 10.475], [8.992, 4.563, 5.821], [8.123, 5.519, 11.576], [10.44, 6.802, 5.83], [0.061, 2.146, 12.499], [10.389, 5.257, 6.303], [1.197, 9.493, 11.375], [3.793, 6.082, 8.44], [10.485, 9.146, 12.379], [9.381, 3.477, 9.614], [8.183, 2.949, 10.551], [3.939, 5.173, 5.327], [8.042, 10.459, 7.817], [7.034, 8.044, 7.694], [0.086, 0.824, 7.754], [4.993, 6.322, 7.396], [9.786, 8.22, 6.189], [7.77, 4.099, 6.81], [8.264, 9.136, 9.993], [9.235, 4.966, 9.03], [4.818, 0.299, 9.657], [6.305, 4.276, 6.152], [5.329, 0.082, 6.433], [1.301, 1.841, 11.545], [7.97, 1.132, 6.706], [10.423, 5.112, 7.938], [4.737, 7.924, 11.998], [7.091, 6.61, 19.504], [3.788, 2.03, 17.948], [5.673, 7.082, 23.642], [1.046, 0.302, 18.519], [4.543, 3.635, 20.095], [8.974, 1.373, 18.284], [4.659, 10.392, 19.928], [0.686, 2.579, 17.51], [8.436, 1.83, 21.879], [1.716, 8.827, 23.268], [4.302, 0.079, 22.169], [6.259, 8.493, 17.592], [9.55, 3.581, 22.169], [10.411, 0.789, 16.771], [5.714, 5.325, 21.686], [9.543, 3.548, 20.073], [1.436, 8.339, 17.633], [10.16, 7.141, 19.963], [8.115, 7.077, 23.694], [2.863, 0.078, 23.693], [3.187, 5.329, 21.88], [8.833, 5.422, 18.306], [0.422, 7.08, 23.64], [5.826, 8.87, 14.637], [5.673, 3.578, 23.644], [0.466, 8.827, 21.683], [2.864, 3.578, 23.696], [1.715, 5.328, 23.268], [8.115, 0.078, 23.692], [6.968, 8.827, 23.269], [3.094, 9.682, 15.747], [1.716, 1.826, 23.268], [7.312, 10.357, 19.397], [0.464, 5.329, 21.682], [9.64, 0.067, 20.101], [0.275, 8.934, 19.145], [4.536, 7.203, 20.0], [3.186, 1.83, 21.88], [8.438, 8.828, 21.879], [8.435, 5.329, 21.878], [4.902, 4.769, 16.178], [1.81, 7.582, 15.011], [1.6, 3.547, 19.714], [3.907, 5.085, 17.934], [8.114, 3.58, 23.696], [5.714, 1.82, 21.686], [2.45, 3.592, 17.887], [0.463, 1.819, 21.684], [7.386, 2.189, 16.752], [4.699, 6.128, 14.858], [6.966, 1.826, 23.27], [5.953, 8.855, 19.502], [7.164, 9.373, 16.059], [0.067, 5.204, 19.549], [0.23, 1.96, 19.531], [9.844, 5.023, 16.402], [4.301, 3.58, 22.172], [5.174, 1.824, 19.44], [2.864, 7.078, 23.694], [5.714, 8.826, 21.686], [0.325, 5.061, 14.618], [9.552, 0.079, 22.167], [6.967, 5.328, 23.27], [3.186, 8.828, 21.879], [0.423, 3.58, 23.638], [4.302, 7.08, 22.169], [5.674, 0.079, 23.642], [0.423, 0.079, 23.64], [6.088, 0.546, 16.406], [5.285, 5.478, 19.475], [6.466, 5.381, 17.664], [9.552, 7.079, 22.167], [0.596, 1.582, 15.049], [6.987, 8.254, 12.926], [4.283, 1.612, 13.375], [8.691, 3.474, 16.095], [8.628, 0.07, 18.966], [6.636, 2.63, 18.523], [1.406, 3.312, 14.166], [10.134, 7.32, 14.209], [7.557, 5.875, 18.43], [9.113, 6.714, 15.93], [8.451, 8.831, 14.464], [2.235, 8.239, 11.573], [4.227, 1.339, 15.636], [3.863, 7.97, 14.23], [3.095, 3.568, 15.775], [0.367, 9.596, 15.601], [8.555, 0.628, 15.786], [9.18, 9.499, 18.035], [9.677, 0.25, 13.756], [0.943, 5.2, 17.746]]}, "structure_after_r2SCAN": {"cell_angstrom": [10.5, 10.5, 29.0], "elements": "O O O O Si O O Si O O O Si O O Si O O Si O O O O O O O O O O Si O Si O Si O O Si O Si O O O O Si O Si O O Si O O Si Si Si O O Si O O O O O Si Si O Si Si O Si Si Si O O O O O O O O O O O Hf Hf O Hf Hf O O O O O O O O O O O O O Hf O Hf O Hf O O O Hf O O O O Hf O O O O O Hf O Hf O Hf Hf Hf Hf Hf Hf Hf Hf O O O Hf Hf O O Hf O O O Hf O Hf O Gd O O B O Gd Gd B O O O Gd Gd O O O O Gd O", "tags": "10111101010011110011001101001001100010001001010101010111000000010100100111211111222121211122212122222212121112221111221211211111212212222222111211111111111111111111", "positions_angstrom": [[1.195, 1.974, 9.893], [8.316, 8.392, 5.483], [4.866, 3.719, 11.768], [1.662, 0.357, 11.967], [4.038, 2.323, 11.886], [8.342, 6.516, 12.726], [6.318, 6.711, 5.304], [1.629, 8.734, 16.003], [1.421, 1.264, 5.558], [6.112, 0.06, 10.396], [6.534, 1.057, 5.983], [5.37, 5.598, 5.996], [3.744, 9.646, 10.025], [4.484, 4.931, 9.437], [7.648, 10.492, 10.757], [5.673, 3.005, 15.512], [9.181, 1.003, 5.624], [1.27, 0.757, 8.855], [8.434, 1.357, 10.47], [8.238, 3.89, 11.84], [0.269, 9.429, 5.759], [5.67, 9.144, 5.791], [7.723, 10.265, 12.318], [3.373, 7.251, 9.424], [2.613, 5.385, 7.599], [6.641, 3.261, 9.928], [7.86, 4.992, 8.16], [8.038, 2.604, 7.341], [5.59, 4.414, 10.491], [3.978, 0.631, 5.759], [2.709, 4.539, 6.215], [9.084, 5.947, 10.298], [3.611, 8.209, 10.722], [3.137, 3.019, 6.512], [5.168, 0.045, 8.056], [8.206, 8.943, 8.383], [0.992, 9.875, 9.72], [0.126, 0.5, 6.142], [1.202, 4.577, 5.622], [2.591, 0.856, 7.928], [2.439, 2.859, 12.018], [9.595, 8.329, 7.804], [6.825, 8.054, 6.065], [6.525, 5.667, 11.017], [2.78, 1.459, 6.427], [4.138, 1.649, 10.354], [8.992, 4.563, 5.821], [8.079, 5.496, 11.547], [10.44, 6.802, 5.83], [-0.054, 2.26, 12.354], [10.389, 5.257, 6.303], [1.096, 9.459, 11.317], [3.793, 6.082, 8.44], [10.337, 9.05, 12.216], [9.372, 3.471, 9.593], [8.151, 2.937, 10.499], [3.939, 5.173, 5.327], [8.042, 10.459, 7.817], [7.034, 8.044, 7.694], [0.086, 0.824, 7.754], [4.993, 6.322, 7.396], [9.786, 8.22, 6.189], [7.77, 4.099, 6.81], [8.185, 9.128, 9.988], [9.235, 4.966, 9.03], [4.747, 0.319, 9.618], [6.305, 4.276, 6.152], [5.329, 0.082, 6.433], [1.224, 1.87, 11.502], [7.97, 1.132, 6.706], [10.423, 5.112, 7.938], [4.695, 7.906, 11.866], [6.826, 6.579, 19.233], [3.612, 1.967, 17.705], [5.392, 7.02, 23.316], [0.794, 0.21, 18.323], [4.286, 3.557, 19.774], [8.77, 1.336, 18.008], [4.395, 10.338, 19.617], [0.565, 2.476, 17.293], [8.154, 1.768, 21.554], [1.434, 8.765, 22.942], [4.021, 0.016, 21.843], [6.053, 8.415, 17.339], [9.268, 3.518, 21.843], [10.269, 0.729, 16.548], [5.433, 5.263, 21.36], [9.301, 3.485, 19.765], [1.249, 8.261, 17.524], [9.868, 7.073, 19.674], [7.834, 7.014, 23.368], [2.582, 0.016, 23.367], [2.905, 5.266, 21.555], [8.58, 5.362, 18.072], [0.141, 7.018, 23.314], [5.749, 8.81, 14.514], [5.392, 3.516, 23.318], [0.184, 8.764, 21.357], [2.582, 3.516, 23.37], [1.434, 5.266, 22.942], [7.833, 0.015, 23.367], [6.686, 8.765, 22.944], [2.988, 9.598, 15.678], [1.434, 1.764, 22.943], [7.02, 10.354, 19.083], [0.182, 5.266, 21.356], [9.348, -0.0, 19.806], [-0.014, 8.869, 18.939], [4.272, 7.141, 19.691], [2.905, 1.767, 21.554], [8.156, 8.765, 21.553], [8.154, 5.267, 21.552], [4.737, 4.68, 15.944], [1.737, 7.49, 14.94], [1.359, 3.503, 19.476], [3.688, 5.054, 17.667], [7.833, 3.517, 23.37], [5.432, 1.758, 21.36], [2.293, 3.534, 17.7], [0.182, 1.757, 21.358], [7.243, 2.161, 16.509], [4.602, 6.015, 14.6], [6.685, 1.764, 22.944], [5.666, 8.8, 19.209], [7.122, 9.317, 15.928], [-0.188, 5.144, 19.269], [0.006, 1.916, 19.257], [9.579, 5.051, 16.188], [4.019, 3.517, 21.847], [5.025, 1.755, 19.169], [2.582, 7.015, 23.368], [5.433, 8.764, 21.36], [0.116, 5.119, 14.465], [9.271, 0.017, 21.841], [6.685, 5.266, 22.945], [2.905, 8.766, 21.553], [0.142, 3.518, 23.312], [4.02, 7.018, 21.844], [5.392, 0.017, 23.316], [0.141, 0.016, 23.314], [6.018, 0.482, 16.244], [5.035, 5.419, 19.19], [6.237, 5.329, 17.39], [9.271, 7.016, 21.841], [0.536, 1.512, 14.87], [6.898, 8.253, 12.774], [4.283, 1.456, 13.193], [8.538, 3.446, 15.827], [8.359, 0.039, 18.677], [6.44, 2.64, 18.25], [1.243, 3.362, 14.075], [10.058, 7.366, 14.089], [7.306, 5.832, 18.176], [8.877, 6.771, 15.787], [8.362, 8.848, 14.313], [2.188, 8.258, 11.543], [4.101, 1.224, 15.472], [3.779, 7.907, 14.094], [2.954, 3.518, 15.586], [0.279, 9.516, 15.448], [8.457, 0.634, 15.536], [8.902, 9.453, 17.737], [9.586, 0.269, 13.573], [0.7, 5.101, 17.481]]}, "run_times": ["melt and quench of 2 cells with the learned potential PET-MAD, 64 runs (164 atoms): 2,567 to 9,556 s each on 4 vCPUs (AMD EPYC, Intel Xeon).", "r²SCAN relaxation in VASP, 128 runs (164 atoms): 756 to 5,720 s each on 16 vCPUs (AMD EPYC, Intel Xeon).", "HSE06 single point in VASP, 4 runs (164 atoms): 1,456 to 2,248 s each on 16 vCPUs (AMD EPYC, Intel Xeon)."]}